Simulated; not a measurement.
{"series": "Permittivity and gap: a (001) superlattice of perovskite SrTiO₃ and another oxide, with 1 and 3 planes of cations in turn, stress-free", "what_changes": "that oxide", "about": "These values are gathered from the members' own records, and the series may have further members that aren't given here. A pair of members is compared in the methods that have both. The methods disagree on it if two put it in opposite orders, each by more than any stated margin, and it's otherwise too close to tell if one is within that margin. Signs are counted likewise. A percentage is null where the mean size is within the margin. Agreement between methods doesn't show that they're right.", "quantities": [{"quantity": "1000 over the static permittivity normal to the layers", "methods_and_checks": [{"for": ["BaTiO₃", "CaTiO₃"], "about": "DFT in VASP at 0 K, in small ordered cells, from structures that the learned potential PET-MAD proposed. Each functional has its own relaxations. A ferroelectric cell's permittivity is that of one frozen domain. So a dopant or strain that makes it more polar can lower it here, and yet raise it at room temperature, by bringing the Curie point nearer. No such permittivity has a check against measurements. Of the checks against measurements that bear on such cells, r²SCAN+rVV10 passed 2 and missed 2, as the members' records say. None was of a superlattice. Undoped SrTiO₃ is slightly ferroelectric here in r²SCAN+rVV10 and PBEsol, but not in the LDA, so a change that undoes this can raise its permittivity. The real crystal isn't polar even when cold, because of its ions' quantum motion, which is left out here."}, {"for": ["SrHfO₃", "SrZrO₃"], "about": "DFT in VASP at 0 K, in small ordered cells, from structures that the learned potential PET-MAD proposed. Each functional has its own relaxations. A ferroelectric cell's permittivity is that of one frozen domain. So a dopant or strain that makes it more polar can lower it here, and yet raise it at room temperature, by bringing the Curie point nearer. No such permittivity has a check against measurements. Of the checks against measurements that bear on such cells, r²SCAN+rVV10 passed 2 and missed none, as the members' records say. None was of a superlattice. Undoped SrTiO₃ is slightly ferroelectric here in r²SCAN+rVV10 and PBEsol, but not in the LDA, so a change that undoes this can raise its permittivity. The real crystal isn't polar even when cold, because of its ions' quantum motion, which is left out here."}], "members": [{"member": "BaTiO₃", "note": "By formal charges, its ions' shifts give a polarisation in µC/cm² of 21.3 in r²SCAN+rVV10, 21.2 in PBEsol and 15.6 in the LDA. Its own record lists a doubt.", "r²SCAN+rVV10": 17.0, "PBEsol": 14.4, "LDA": 7.2}, {"member": "CaTiO₃", "note": "By formal charges, its ions' shifts give a polarisation in µC/cm² of 0.2 in r²SCAN+rVV10, 0.1 in PBEsol and 2.9 in the LDA. Its own record lists a doubt.", "r²SCAN+rVV10": 3.0, "PBEsol": 2.0, "LDA": 5.0}, {"member": "SrHfO₃", "note": "By formal charges, its ions' shifts give a polarisation in µC/cm² of 7.1 in r²SCAN+rVV10, 7.5 in PBEsol and 6.8 in the LDA. Its own record lists a doubt.", "r²SCAN+rVV10": 29.4, "PBEsol": 25.1, "LDA": 26.5}, {"member": "SrZrO₃", "note": "By formal charges, its ions' shifts give a polarisation in µC/cm² of 7.3 in r²SCAN+rVV10, 7.6 in PBEsol and 6.9 in the LDA. Its own record lists a doubt.", "r²SCAN+rVV10": 23.7, "PBEsol": 19.5, "LDA": 21.8}], "agreement": {"margin": 0.4, "all methods": {"on_each_member's_sign": {"agree": 4, "disagree": 0}, "on_each_pair's_order": {"agree": 6, "disagree": 0}}, "PBEsol against r²SCAN+rVV10": {"on_each_member's_sign": {"agree": 4, "disagree": 0}, "on_each_pair's_order": {"agree": 6, "disagree": 0}, "mean_difference": -3.02, "mean_absolute_difference_as_percent_of_the_mean_size": 16.6, "mean_absolute_difference_in_changes_between_members_as_percent_of_their_mean_size": 13.4}, "LDA against r²SCAN+rVV10": {"on_each_member's_sign": {"agree": 4, "disagree": 0}, "on_each_pair's_order": {"agree": 6, "disagree": 0}, "mean_difference": -3.15, "mean_absolute_difference_as_percent_of_the_mean_size": 22.7, "mean_absolute_difference_in_changes_between_members_as_percent_of_their_mean_size": 42.4}}}, {"quantity": "1000 over the mean static permittivity", "methods_and_checks": [{"for": ["BaTiO₃", "CaTiO₃"], "about": "DFT in VASP at 0 K, in small ordered cells, from structures that the learned potential PET-MAD proposed. Each functional has its own relaxations. A ferroelectric cell's permittivity is that of one frozen domain. So a dopant or strain that makes it more polar can lower it here, and yet raise it at room temperature, by bringing the Curie point nearer. No such permittivity has a check against measurements. Of the checks against measurements that bear on such cells, r²SCAN+rVV10 passed 2 and missed 2, as the members' records say. None was of a superlattice. Undoped SrTiO₃ is slightly ferroelectric here in r²SCAN+rVV10 and PBEsol, but not in the LDA, so a change that undoes this can raise its permittivity. The real crystal isn't polar even when cold, because of its ions' quantum motion, which is left out here."}, {"for": ["SrHfO₃", "SrZrO₃"], "about": "DFT in VASP at 0 K, in small ordered cells, from structures that the learned potential PET-MAD proposed. Each functional has its own relaxations. A ferroelectric cell's permittivity is that of one frozen domain. So a dopant or strain that makes it more polar can lower it here, and yet raise it at room temperature, by bringing the Curie point nearer. No such permittivity has a check against measurements. Of the checks against measurements that bear on such cells, r²SCAN+rVV10 passed 2 and missed none, as the members' records say. None was of a superlattice. Undoped SrTiO₃ is slightly ferroelectric here in r²SCAN+rVV10 and PBEsol, but not in the LDA, so a change that undoes this can raise its permittivity. The real crystal isn't polar even when cold, because of its ions' quantum motion, which is left out here."}], "members": [{"member": "BaTiO₃", "note": "By formal charges, its ions' shifts give a polarisation in µC/cm² of 21.3 in r²SCAN+rVV10, 21.2 in PBEsol and 15.6 in the LDA. Its own record lists a doubt.", "r²SCAN+rVV10": 14.7, "PBEsol": 13.2, "LDA": 7.2}, {"member": "CaTiO₃", "note": "By formal charges, its ions' shifts give a polarisation in µC/cm² of 0.2 in r²SCAN+rVV10, 0.1 in PBEsol and 2.9 in the LDA. Its own record lists a doubt.", "r²SCAN+rVV10": 4.1, "PBEsol": 3.2, "LDA": 4.0}, {"member": "SrHfO₃", "note": "By formal charges, its ions' shifts give a polarisation in µC/cm² of 7.1 in r²SCAN+rVV10, 7.5 in PBEsol and 6.8 in the LDA. Its own record lists a doubt.", "r²SCAN+rVV10": 32.2, "PBEsol": 28.6, "LDA": 29.7}, {"member": "SrZrO₃", "note": "By formal charges, its ions' shifts give a polarisation in µC/cm² of 7.3 in r²SCAN+rVV10, 7.6 in PBEsol and 6.9 in the LDA. Its own record lists a doubt.", "r²SCAN+rVV10": 26.9, "PBEsol": 23.1, "LDA": 25.4}], "agreement": {"margin": 0.4, "all methods": {"on_each_member's_sign": {"agree": 4, "disagree": 0}, "on_each_pair's_order": {"agree": 6, "disagree": 0}}, "PBEsol against r²SCAN+rVV10": {"on_each_member's_sign": {"agree": 4, "disagree": 0}, "on_each_pair's_order": {"agree": 6, "disagree": 0}, "mean_difference": -2.45, "mean_absolute_difference_as_percent_of_the_mean_size": 12.6, "mean_absolute_difference_in_changes_between_members_as_percent_of_their_mean_size": 11.2}, "LDA against r²SCAN+rVV10": {"on_each_member's_sign": {"agree": 4, "disagree": 0}, "on_each_pair's_order": {"agree": 6, "disagree": 0}, "mean_difference": -2.9, "mean_absolute_difference_as_percent_of_the_mean_size": 14.9, "mean_absolute_difference_in_changes_between_members_as_percent_of_their_mean_size": 24.0}}}, {"quantity": "the permittivity between fields of ±1 MV/cm normal to the layers", "methods_and_checks": [{"for": ["BaTiO₃", "CaTiO₃"], "about": "DFT in VASP at 0 K, in small ordered cells, from structures that the learned potential PET-MAD proposed. Each functional has its own relaxations. Of the checks against measurements that bear on such cells, r²SCAN+rVV10 passed none and missed 1, as the members' records say. None was of a superlattice."}, {"for": ["SrHfO₃", "SrZrO₃"], "about": "DFT in VASP at 0 K, in small ordered cells, from structures that the learned potential PET-MAD proposed. Each functional has its own relaxations. For such cells it has no check against measurements."}], "members": [{"member": "BaTiO₃", "note": "The field switches it in PBEsol and the LDA. Its own record lists a doubt.", "r²SCAN+rVV10": 73.3, "PBEsol": 285.0, "LDA": 252.0}, {"member": "CaTiO₃", "note": "Its own record lists a doubt.", "r²SCAN+rVV10": 181.0, "PBEsol": 198.0, "LDA": 148.0}, {"member": "SrHfO₃", "note": "Its own record lists a doubt.", "r²SCAN+rVV10": 33.9, "PBEsol": 39.7, "LDA": 37.7}, {"member": "SrZrO₃", "note": "Its own record lists a doubt.", "r²SCAN+rVV10": 42.0, "PBEsol": 50.7, "LDA": 46.0}], "agreement": {"margin": 4.4, "all methods": {"on_each_member's_sign": {"agree": 4, "disagree": 0}, "on_each_pair's_order": {"agree": 5, "disagree": 1}}, "PBEsol against r²SCAN+rVV10": {"on_each_member's_sign": {"agree": 4, "disagree": 0}, "on_each_pair's_order": {"agree": 5, "disagree": 1}, "mean_difference": 60.8, "mean_absolute_difference_as_percent_of_the_mean_size": 73.7, "mean_absolute_difference_in_changes_between_members_as_percent_of_their_mean_size": 132.5}, "LDA against r²SCAN+rVV10": {"on_each_member's_sign": {"agree": 4, "disagree": 0}, "on_each_pair's_order": {"agree": 5, "disagree": 1}, "mean_difference": 38.4, "mean_absolute_difference_as_percent_of_the_mean_size": 66.5, "mean_absolute_difference_in_changes_between_members_as_percent_of_their_mean_size": 134.4}}}, {"quantity": "the gap, in eV", "methods_and_checks": ["DFT in VASP at 0 K, in small ordered cells, from structures that the learned potential PET-MAD proposed. Each functional has its own relaxations, but for the hybrids and any G₀W₀, which are on the r²SCAN+rVV10 structures. Of the checks against measurements that bear on such cells, HSE06 passed 1 and missed none, as the members' records say. None was of a superlattice."], "members": [{"member": "BaTiO₃", "note": "Its own record lists a doubt.", "r²SCAN+rVV10": 2.6, "PBEsol": 2.2, "LDA": 2.02, "HSE06": 3.71, "dielectric-dependent hybrid": 3.68}, {"member": "CaTiO₃", "note": "Its own record lists a doubt.", "r²SCAN+rVV10": 2.79, "PBEsol": 2.42, "LDA": 2.38, "HSE06": 3.94, "dielectric-dependent hybrid": 3.85}, {"member": "SrHfO₃", "note": "Its own record lists a doubt.", "r²SCAN+rVV10": 3.29, "PBEsol": 2.95, "LDA": 2.83, "HSE06": 4.46, "dielectric-dependent hybrid": 4.87}, {"member": "SrZrO₃", "note": "Its own record lists a doubt.", "r²SCAN+rVV10": 3.37, "PBEsol": 3.0, "LDA": 2.89, "HSE06": 4.54, "dielectric-dependent hybrid": 4.88}], "agreement": {"margin": 0.02, "all methods": {"on_each_member's_sign": {"agree": 4, "disagree": 0}, "on_each_pair's_order": {"agree": 5, "disagree": 0, "too_close_to_tell": 1}}, "PBEsol against r²SCAN+rVV10": {"on_each_member's_sign": {"agree": 4, "disagree": 0}, "on_each_pair's_order": {"agree": 6, "disagree": 0}, "mean_difference": -0.37, "mean_absolute_difference_as_percent_of_the_mean_size": 12.3, "mean_absolute_difference_in_changes_between_members_as_percent_of_their_mean_size": 6.4}, "LDA against r²SCAN+rVV10": {"on_each_member's_sign": {"agree": 4, "disagree": 0}, "on_each_pair's_order": {"agree": 6, "disagree": 0}, "mean_difference": -0.483, "mean_absolute_difference_as_percent_of_the_mean_size": 16.0, "mean_absolute_difference_in_changes_between_members_as_percent_of_their_mean_size": 18.9}, "HSE06 against r²SCAN+rVV10": {"on_each_member's_sign": {"agree": 4, "disagree": 0}, "on_each_pair's_order": {"agree": 6, "disagree": 0}, "mean_difference": 1.15, "mean_absolute_difference_as_percent_of_the_mean_size": 38.2, "mean_absolute_difference_in_changes_between_members_as_percent_of_their_mean_size": 7.1}, "dielectric-dependent hybrid against r²SCAN+rVV10": {"on_each_member's_sign": {"agree": 4, "disagree": 0}, "on_each_pair's_order": {"agree": 5, "disagree": 0, "too_close_to_tell": 1}, "mean_difference": 1.31, "mean_absolute_difference_as_percent_of_the_mean_size": 43.4, "mean_absolute_difference_in_changes_between_members_as_percent_of_their_mean_size": 70.8}}}]}